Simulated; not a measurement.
{"formula": "C5H9Br4FeN2", "space_group": "P2_1", "property": "Bader charges", "method": {"name": "r²SCAN+rVV10, with Bader's analysis of the density", "program": "our DFT code", "known_error": "In our tests on over 100 crystals, our DFT code's and VASP's mean charges of an element differed by 0.01 e in the median, and by about 0.3 e at most, in perchlorates, where our DFT code's match a calculation with all the electrons."}, "notes": ["Sites are numbered by element in the order of the structure's list, and are given only where an element's atoms differ by 0.05 e or more.", "A Bader charge is not an oxidation state: in a salt it's usually smaller, and in an alloy it also counts how the atoms share the space.", "Our own script averages the atoms' charges, and gives any maximum of the density on a bond between two like atoms of a non-metal or metalloid to those atoms.", "The remaining notes are on the crystal's structure and ground state.", "Without a U, the gap in r²SCAN+rVV10 of a compound with moments on an open d shell can be several times too narrow.", "r²SCAN+rVV10 can choose the wrong magnetic order, or give one to a crystal that really has none."], "caution": "The crystal's structure or ground state is in some doubt; see the notes after the results.", "structure": {"cell": {"a": 6.684, "b": 14.039, "c": 6.483, "beta": 90.06}, "sites": [["N", "2a", 0.0877, 0, 0.46], ["N", "2a", 0.1228, 0.4002, 0.4088], ["H", "2a", 0.0998, 0.0672, 0.1742], ["H", "2a", 0.0264, 0.8753, 0.8787], ["H", "2a", 0.1754, 0.1381, 0.3875], ["H", "2a", 0.2758, 0.2954, 0.248], ["H", "2a", 0.1743, 0.459, 0.7108], ["H", "2a", 0.2952, 0.0057, 0.713], ["H", "2a", 0.336, 0.0464, 0.2927], ["H", "2a", 0.43, 0.386, 0.3522], ["H", "2a", 0.3243, 0.2986, 0.5189], ["Fe", "2a", 0.2385, 0.7069, 0.2294], ["C", "2a", 0.0263, 0.9129, 0.7341], ["C", "2a", 0.0832, 0.4536, 0.5739], ["C", "2a", 0.1814, 0.0673, 0.3194], ["C", "2a", 0.159, 0.9757, 0.6518], ["C", "2a", 0.3, 0.3412, 0.381], ["Br", "2a", 0.1032, 0.2188, 0.8523], ["Br", "2a", 0.2772, 0.6945, 0.586], ["Br", "2a", 0.3988, 0.8462, 0.1173], ["Br", "2a", 0.3687, 0.5681, 0.0775]], "relaxed_in": "r²SCAN+rVV10", "starting_structure": "a measured one from the Crystallography Open Database"}, "values": {"mean_charges_e": {"N": -1.34, "H": 0.11, "Fe": 1.34, "C": 0.51, "Br": -0.54}, "charges_of_unlike_sites_e": {"H1": 0.08, "H2": 0.15, "H3": 0.07, "H4": 0.08, "H5": 0.18, "H6": 0.15, "H7": 0.08, "H8": 0.07, "H9": 0.09, "C1": 0.42, "C2": 1.09, "C3": 0.32, "C4": 0.4, "C5": 0.31}, "mean_basin_volumes_Å3": {"N": 11.3, "H": 6.4, "Fe": 12.3, "C": 10.1, "Br": 39.7}}, "ground_state": {"method": "r²SCAN+rVV10", "program": "our DFT code", "energy_above_hull_meV_per_atom": 167, "magnetic_order": "antiferromagnetic"}, "notes_on_the_results": {"notes": ["The remaining notes are on the crystal's structure and ground state.", "The crystal's relaxation moved far from the starting structure.", "Its volume ends 7% smaller than in the measured structure from which it began. The calculation leaves out thermal and zero-point expansion."]}, "run_times": {"this_property": ["Our DFT code, r²SCAN+rVV10 single point with Bader charges (84 atoms, 32 k-points, spin-polarised): 5.7 min on 16 vCPUs (Intel Xeon)."]}}